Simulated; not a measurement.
{"formula": "MnWO4", "space_group": "P2/c", "property": "the optical frequencies, with the atoms that move in each", "method": {"name": "lattice dynamics at Γ, starting from the crystal as relaxed in PBE+D3", "program": "our DFT code", "run_in": "PBE+D3", "as_run": ["Our DFT code calculated the vibrations at Γ by perturbation theory in PBE+D3, for the relaxed crystal, in its magnetic order."], "in_general": "The harmonic frequencies at the zone centre of the primitive cell are calculated in the ground state's own method and magnetic order, for a metal or an insulator. They leave out the longitudinal shift, anharmonicity and the rest of the zone, so they can't show that a crystal is stable. Against 15 or more crystals' measurements, r²SCAN's and HSE06's highest frequency was typically 2 or 3% off, more if soft. Our DFT code gives the force constants, or VASP the forces on displaced atoms, from which our own scripts take them. The scripts impose the crystal's symmetry and the acoustic sum rule, and find the modes."}, "notes": ["Our DFT code calculated the vibrations at Γ by perturbation theory in PBE+D3, for the relaxed crystal, in its magnetic order."], "caution": "Some of these results are doubtful; see the notes after them.", "values": {"lowest_optical_vibration_at_Γ_in_cm⁻¹": 93, "highest_vibration_at_Γ_without_the_longitudinal_shift_in_cm⁻¹": 787}, "structure": {"cell": {"a": 4.744, "b": 5.749, "c": 4.993, "beta": 91.05}, "sites": [["Mn", "2e", 0, 0.1773, 0.25], ["W", "2f", 0.5, 0.6786, 0.25], ["O", "4g", 0.2434, 0.1245, 0.5997], ["O", "4g", 0.2835, 0.3939, 0.0615]], "relaxed_in": "PBE+D3", "starting_structure": "a measured one from the Crystallography Open Database"}, "notes_on_the_results": {"notes": ["Optical vibrations at Γ in cm⁻¹, each with the element that has the largest share of its kinetic energy: 93 (83% W), 125 (59% W), 157 (53% Mn), 158 (46% O), 176 (63% O), 176 (81% Mn), 181 (57% Mn), 194 (68% Mn), 211 (65% Mn), 237 (85% O), 261 (75% O), 266 (97% O), 278 (37% O), 283 (55% O), 299 (80% O), 305 (97% O), 327 (88% O), 329 (98% O), 359 (91% O), 388 (97% O), 411 (99% O), 434 (97% O), 454 (96% O), 481 (99% O), 517 (99% O), 518 (89% O), 621 (97% O), 625 (95% O), 653 (98% O), 709 (90% O), 731 (92% O), 782 (99% O), 787 (96% O). In a polar crystal these are the transverse frequencies.", "Each element's frequency in cm⁻¹, if one of its atoms moved in every primitive cell, all in step, with the other atoms held, as a root mean square over sites and directions: Mn 198, W 237 and O 479. The root mean square of all the frequencies at Γ, with the three acoustic ones as zero, is 411 cm⁻¹."], "on_the_method": {"caveats": ["D3's coefficients change steeply with this crystal's size, which may have given it a false cell, energy, modulus or magnetic order."]}}, "run_times": {"this_calculation": ["Our DFT code, PBE+D3 DFPT Γ-point phonons with their ground state (24 atoms, 90 k-points, spin-polarised): 28 min on 16 vCPUs (Intel Xeon)."]}}